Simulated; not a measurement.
{"formula": "Mg2C3", "space_group": "C2/m", "property": "point defect", "of": {"defect": "N on C's site", "site": ["C", "4i", 0.1957, 0, 0.2386]}, "method": {"name": "r²SCAN supercell at one k-point, searched from several starting structures in PBEsol, corrected for its size, and set against HSE06's band edges", "program": "VASP 6.6.1, with our DFT code for the band edges and the permittivity, and pydefect 0.10.1 for the correction", "known_error": "Twenty donors' levels were 0.15 eV from measured ones on average, but the seven deeper than 0.1 eV were 0.4 off and the worst 1.4; formation energies were 0.5 eV off for Schottky and Frenkel pairs, nearly all in halides, and a like calculation of neutral oxygen vacancies was 0.8 eV off."}, "notes": ["Charges from +1 to −1 were calculated, in a supercell of 80 atoms whose images lie 9.6 Å apart. There, at one mean-value k-point, away from Γ, VASP relaxed nine defect structures with PBEsol, and then, with r²SCAN, the best at each charge that the defect held. A relaxation stops, often at its first step in the second functional, once it is predicted to gain under 4 meV more in the first or 8 meV in the second, and that gain is counted. One that runs out of steps may have up to 50 meV left. The size correction (after Kumagai and Oba) uses a static permittivity of 13 to 20 by axis. Of two sites it is on the one that is lowest at a charge of +1, by 1.84 eV in PBEsol. Its other charges were started only there, and on another site its levels may differ.", "Only the nearest neighbours are listed, so longer bonds may be left out.", "The remaining notes are on the crystal's structure and ground state.", "The gap in r²SCAN is typically 20 to 30% too narrow, by our tests."], "caution": "Some of these results are doubtful; see the notes after them.", "structure": {"cell": {"a": 4.773, "b": 4.678, "c": 5.012, "beta": 104.31}, "sites": [["Mg", "4i", 0.3083, 0, 0.6984], ["C", "2a", 0, 0, 0], ["C", "4i", 0.1957, 0, 0.2386]], "relaxed_in": "r²SCAN", "starting_structure": "a calculated one from the Materials Cloud three-dimensional crystals database, as copied in the data set Massive Atomic Diversity"}, "values": {"host_band_gap_eV": 2.3, "stable_charges": null, "transition_levels": [{"charges": "+1/0", "above_valence_band_eV": null, "below_conduction_band_eV": null}, {"charges": "0/-1", "above_valence_band_eV": null, "below_conduction_band_eV": null}], "formation_energy_with_fermi_level_at_valence_band_top_eV": {"+1": -0.23, "0": null, "-1": 3.64}, "formation_energy_with_fermi_level_in_mid_gap_eV": null, "growth_for_these_energies": {"favours_the_defect": "most", "chemical_potentials_from_elements_at_0_K_eV": {"N": -2.31, "C": 0.0}, "in_equilibrium_with": ["the phases into which the crystal would decompose, in its place", "elemental C", "solid Mg₃N₂ from the Materials Project"]}, "unpaired_electrons": {"+1": 0, "0": 1, "-1": 0}}, "ground_state": {"method": "r²SCAN", "program": "our DFT code", "energy_above_hull_meV_per_atom": 112, "magnetic_order": "none"}, "notes_on_the_results": {"notes": ["Aligned by the mean electrostatic potential, HSE06's valence-band top lies 0.40 eV below r²SCAN's, and its conduction-band bottom 0.03 eV above r²SCAN's, whose gap is 1.87 eV with the supercell's settings. Unless it is said below, a deep level stays put while those edges move, so its depth changes by that edge's shift.", "The charges' crossing (+1/−1) lies 1.94 eV above the valence-band top.", "At a charge of +1, it has 1 C at 1.28 Å, where C had 1 C at 1.32 Å. At a charge of −1, it has 1 C at 1.40 Å, where C had 1 C at 1.32 Å, and lies 0.3 Å off the site. At a charge of 0 the defect has the localised electron. 29% of its orbital is on one C, with 18% on another C and 18% on one N nearby. The first C's bond to N, of 1.28 Å, lengthens by 0.06 Å, and its bond to C, of 1.30 Å, lengthens by 0.06 Å. The angle between those two bonds closes from 179° to 148°.", "These energies put the crystal 112 meV per atom above its competing phases of other formulas, so it is taken as level with them, which narrows the chemical potentials' range or fixes them.", "The following capture's numbers are only for information, and aren't settled, since the energy of one of its two charges isn't. At a charge of 0 the defect can capture a hole from the valence-band top, which frees 1.76 eV. The atoms then move, by 1.9 amu^½ Å in mass-weighted distance, and give 1.30 eV to phonons, so the emission peaks at 0.45 eV. Of that relaxation, 0.19 eV is the correction for the cell's size, mostly for the ions' polarisation beyond it. The motion and its forces are only those within the cell. By the forces that set off that motion, the phonons' mean energy is 80 meV, and so the Huang–Rhys factor is 16. That makes the band 0.76 eV wide at half its height in the cold, and 0.79 eV at 300 K. The two states' parabolas cross 0.04 eV up, which is the classical barrier to capture without light. Any error in HSE06's gap passes into these energies.", "At a charge of 0 the electron is loosely trapped. In our tests such ones came out up to 1.1 eV deeper than in HSE06, so that charge's energy and levels aren't settled. That charge may be the lowest in mid-gap, so the energy there isn't settled.", "These numbers aren't settled, and are only for information. The charges that came out stable are +1, 0 and −1. With the Fermi level at the valence-band top, the formation energy came out at 1.52 eV at a charge of 0. A localised carrier's energy is from an orbital of the distorted cell without it, and moves with its band edge from r²SCAN to HSE06. Counted from the valence-band top, the runs put the level (+1/0) at 1.76 eV and the level (0/−1) at 2.12 eV. In mid-gap the formation energy came out at 0.92 eV.", "N₂ is taken as no richer than at 1000 K and 1 bar, and all else is at 0 K. With the Fermi level less than 0.23 eV above the valence-band top its energy is below zero, so it would form until it had pushed the Fermi level back. No growth is in equilibrium with so unstable a crystal. Its own atoms' chemical potentials are on average 0.11 eV higher than those that are used, and one element's may be several times that, which would shift the formation energies, but not the levels.", "The remaining notes are on the crystal's structure and ground state.", "Another structure of this formula, one from the Materials Project in space group Pnnm, lies 53 meV per atom below the crystal."]}, "run_times": {"this_property": ["Our DFT code, r²SCAN single point (5 atoms, 192 k-points): 5 s on 4 vCPUs (AMD EPYC).", "Our DFT code, HSE06 single point with band energies (5 atoms, 192 k-points, bands at 5 k-points): 20 s on 16 vCPUs (AMD EPYC).", "Our DFT code, r²SCAN single point with band energies (5 atoms, 405 k-points, bands at 4 k-points): 7 s on 4 vCPUs (AMD EPYC).", "Our DFT code, r²SCAN DFPT Γ-point phonons, permittivity and Born charges with their ground state (5 atoms, 288 k-points, further k-points of its own for the field's response): 14 s on 16 vCPUs (AMD EPYC).", "pydefect, finite-size charge corrections, 11 runs: 2 to 5 s each on 4 vCPUs (AMD EPYC), summing to 34 s.", "Its runs, timed or not, include those on the perfect crystal, and any on an element, but not those behind its hull of competing phases."]}}